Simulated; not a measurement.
{"formula": "KGaSnTe3", "space_group": "Cmcm", "property": "plasma frequency and Fermi velocity", "method": {"name": "r²SCAN+rVV10", "program": "The DFT code and BoltzTraP2 26.3.1", "known_error": "In our tests on 28 metals, its plasma frequencies missed the measured ones by 13% in the median and were mostly too high, most of all in the magnets Fe and FeSn, at 1.7 and 2.6 times the measured."}, "notes": ["BoltzTraP2 interpolated the bands from 264 irreducible k-points. The sums over the Fermi surface are at 300 K, without spin–orbit coupling. The plasma frequency is Drude's, unscreened. All electrons are taken to have one mean free path λ, which isn't calculated. Correlations that make electrons heavier are left out."], "caution": "Some of these results are doubtful; see the notes after them.", "structure": {"cell": {"a": 4.433, "b": 15.285, "c": 11.834}, "sites": [["K", "4c", 0, 0.2563, 0.25], ["Ga", "4c", 0, 0.5461, 0.25], ["Sn", "4a", 0, 0, 0], ["Te", "4c", 0, 0.9393, 0.25], ["Te", "8f", 0, 0.362, 0.5649]], "relaxed_in": "r²SCAN+rVV10", "starting_structure": "a calculated one from the Open Quantum Materials Database"}, "values": {"plasma_frequency_eV": 1.23, "rms_fermi_velocity_1e5_m_per_s": 5.94, "resistivity_times_mean_free_path_1e-16_ohm_m2": 206, "lowest_plasma_frequency_eV": 0.44, "highest_plasma_frequency_eV": 1.88, "resistivity_times_mean_free_path_along_best_axis_1e-16_ohm_m2": 95.0, "resistivity_times_mean_free_path_along_worst_axis_1e-16_ohm_m2": 990}, "ground_state": {"method": "r²SCAN+rVV10", "program": "dft", "energy_above_hull_meV_per_atom": 33, "magnetic_order": "none"}, "notes_on_the_results": {"notes": ["The plasma frequency is 1.88 eV along c, 0.89 along a and 0.44 along b, with a root mean square of 1.23. On their own k-mesh, these sums have 0.055 states per eV and atom at the Fermi level.", "The resistivity times λ is 95.0 × 10⁻¹⁶ Ω m² along c, 331 along a and 990 along b, with a harmonic mean of 206.", "In this method it has few carriers, whose number rests on a slight overlap of the bands, so these figures are only rough."]}, "run_times": {"this_property": ["r²SCAN+rVV10 single point with band energies, 5 runs (12 atoms, 108 k-points): from 12 s (bands at 48 k-points) to 38 s (bands at 320 k-points) on 16 vCPUs (Intel Xeon), summing to 2.3 min.", "BoltzTraP2, band interpolation and Boltzmann transport, 3 runs (12 atoms): from 2 s (3 bands, 48 irreducible k-points) to 2 s (4 bands, 264 irreducible k-points) on 4 vCPUs (Intel Xeon), summing to 6 s.", "Together these used 37 vCPU-minutes."]}}